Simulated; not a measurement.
{"formula": "C12H10CuN12", "space_group": "P-1", "property": "band gap", "method": {"name": "HSE06, without phonons or spin–orbit coupling", "program": "dft", "known_error": "In our tests on 44 magnetic insulators of 3d metals, HSE06 missed the measured gap, mostly an edge of absorption, by 0.7 eV on average, and was usually too wide."}, "notes": ["The least direct gap is taken within one spin.", "Excitations within a partly filled d shell can absorb light far below this gap.", "Coordinates of k are in the reciprocal axes of the conventional cell.", "The remaining notes are on the crystal's structure and ground state.", "r²SCAN+rVV10 can choose the wrong magnetic order, or give one to a crystal that really has none."], "caution": "The crystal's structure or ground state is in some doubt; see the notes after the results.", "values": {"band_gap_eV": 3.76, "gap_type": "indirect", "valence_top_at": "zone-boundary point k = (0.5, 0, −0.5)", "conduction_bottom_at": "zone-boundary point k = (0, 0, 0.5)", "least_direct_gap_eV": 3.82, "least_direct_gap_at": "zone-boundary point k = (0.5, 0, −0.5)", "sizes_of_the_largest_moments_within_atomic_spheres_μB": {"Cu": 0.74}}, "structure": {"cell": {"a": 6.25, "b": 7.043, "c": 9.185, "alpha": 101.67, "beta": 99.71, "gamma": 109.91}, "sites": [["Cu", "1a", 0, 0, 0], ["C", "2i", 0.1174, 0.1443, 0.3372], ["C", "2i", 0.1407, 0.6226, 0.8964], ["C", "2i", 0.2559, 0.2128, 0.4843], ["C", "2i", 0.2692, 0.3508, 0.8743], ["C", "2i", 0.431, 0.129, 0.2441], ["C", "2i", 0.4944, 0.2398, 0.5045], ["N", "2i", 0.1055, 0.7705, 0.9498], ["N", "2i", 0.1621, 0.4591, 0.8198], ["N", "2i", 0.2031, 0.0992, 0.2148], ["N", "2i", 0.3553, 0.2347, 0.9047], ["N", "2i", 0.3566, 0.6912, 0.3556], ["N", "2i", 0.4199, 0.8013, 0.6186], ["H", "2i", 0.0662, 0.8762, 0.686], ["H", "2i", 0.1852, 0.2497, 0.5808], ["H", "2i", 0.1897, 0.6821, 0.3453], ["H", "2i", 0.4202, 0.6912, 0.2613], ["H", "2i", 0.4968, 0.0892, 0.1451]], "relaxed_in": "r²SCAN+rVV10", "starting_structure": "a measured one from the Crystallography Open Database"}, "ground_state": {"method": "r²SCAN+rVV10", "program": "dft", "energy_above_hull_meV_per_atom": 233, "band_gap_eV": 1.86, "magnetic_order": "ferromagnetic", "kind_of_order_is_decided_in_this_method": false}, "notes_on_the_results": {"notes": ["Both edges belong to the minority spin.", "The remaining notes are on the crystal's structure and ground state.", "Its volume ends 6% smaller than in the measured structure from which it began. The calculation leaves out thermal and zero-point expansion.", "The magnetic order is undecided, since the lowest states are too close to rank with confidence.", "The gap depends on the order: in r²SCAN+rVV10 and on the same k-points, another state, with opposed spins and no net moment, has a gap that is 0.06 eV wider."]}, "run_times": {"this_property": ["HSE06 single point with band energies (35 atoms, 24 k-points, bands at 4 k-points, spin-polarised): 32 s on 16 vCPUs (AMD EPYC)."]}}